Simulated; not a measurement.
{"formula": "Mn2Pd8S", "space_group": "P4/mmm", "property": "relaxed structure and formation energy", "method": {"name": "r²SCAN", "program": "dft", "known_error": "On magnetic metals in our tests, it missed measured formation enthalpies by 0.08 eV per atom and volumes by 2% on average. Its competing phases and elements may have used any of our builds. Put on one zero, their energies agreed within 0.13 meV per atom in nine of ten, but about one magnetic run in fifty ended in another state."}, "notes": ["A learned potential took the relaxation's first steps, and DFT finished it. No distortion of lower symmetry was looked for, except any that an order of spins or orbitals brings, so the crystal may be unstable against one.", "The hull is built from a list of measured and predicted phases of these elements, in the same method. Most of those were relaxed by a learned potential and then loosely by DFT, which in a few left the potential's cell as it was.", "In our tests the cohesive energies of 22 transition metals missed by 0.4 eV per atom on average, and a compound carries its elements' errors in proportion.", "The states at the Fermi level are averaged over about 0.1 eV.", "A label such as Pd1 counts that element's sites, in the structure's order.", "Our list of phases has no other structure of this formula, so none was compared.", "r²SCAN can give a metal moments that are too large, or that the real one lacks, and can choose the wrong order."], "structure": {"cell": {"a": 3.922, "c": 10.745}, "sites": [["Mn", "2g", 0, 0, 0.3227], ["Pd", "2e", 0, 0.5, 0.5], ["Pd", "2h", 0.5, 0.5, 0.318], ["Pd", "4i", 0, 0.5, 0.1362], ["S", "1c", 0.5, 0.5, 0]], "relaxed_in": "r²SCAN", "before_relaxation": {"source": "a guess, made by putting other elements into another crystal's structure, and relaxing or resizing it with learned potentials", "space_group": "P4/mmm", "cell": {"a": 3.93, "c": 10.744}, "sites": [["Mn", "2g", 0, 0, 0.3195], ["Pd", "2e", 0, 0.5, 0.5], ["Pd", "2h", 0.5, 0.5, 0.3187], ["Pd", "4i", 0, 0.5, 0.1361], ["S", "1c", 0.5, 0.5, 0]]}}, "values": {"formation_energy_eV_per_atom": -0.358, "energy_above_hull_meV_per_atom": 1, "cohesive_energy_eV_per_atom": 4.2, "band_gap_eV": 0.0, "states_at_fermi_level_per_eV_per_atom": 0.44, "unenhanced_sommerfeld_coefficient_mJ_per_K2_per_mol_of_atoms": 1.05, "density_g_per_cm3": 9.98, "volume_Å3_per_atom": 15.03, "magnetic_order": "ferromagnetic", "kind_of_order_is_decided_in_this_method": true, "net_moment_μB_per_formula_unit": 9.12, "dimensions_of_bonding": 3, "is_polar": false, "nearest_neighbours_Å": {"Pd–S": 2.45, "Mn–Pd": 2.73, "Pd–Pd": 2.77}, "neighbours": {"Mn": "12 Pd (4 at 2.73, 4 at 2.77 and 4 at 2.80 Å) [cuboctahedron]", "Pd1": "4 Mn at 2.73 Å and 8 Pd at 2.77 Å [cuboctahedron]", "Pd2": "8 Pd at 2.77 Å and 4 Mn at 2.77 Å [cuboctahedron]", "Pd3": "2 S at 2.45 Å (107° apart), 7 Pd (6 at 2.77 and 1 at 2.93 Å) and 2 Mn at 2.80 Å", "S": "8 Pd at 2.45 Å [SPd₈ cube]"}, "shortest_distances_of_other_pairs_Å": {"Mn–Mn": 3.81}, "lowest_mixture_of_other_formulas": [{"formula": "MnPd5S", "space_group": "P4/mmm", "share_of_atoms": 0.636, "formation_energy_eV_per_atom": -0.356, "structure_is_from": "Alexandria"}, {"formula": "MnPd3", "space_group": "I4/mmm", "share_of_atoms": 0.364, "formation_energy_eV_per_atom": -0.364, "structure_is_from": "the Materials Project"}], "energy_above_that_mixture_meV_per_atom": 1}, "notes_on_the_results": {"notes": ["The formation energy is relative to antiferromagnetic δ-Mn (lower in r²SCAN than its usual form), fcc Pd (ferromagnetic in r²SCAN, unlike the real metal; the moments lower that metal by about 10 meV per Pd atom) and orthorhombic S₈.", "The relaxed crystal is itself among the listed phases, one built by analogy with a form of Pd₈In₂Se."]}, "run_times": {"relaxation_and_ground_state": ["The learned potential PET-OMat, first guess at the structure, which DFT may not use (11 atoms): 10 s on 4 vCPUs (AMD EPYC).", "r²SCAN single point, 3 runs (11 atoms, spin-polarised): from 16 s (64 k-points) to 26 s (256 k-points, light settings) on 4 vCPUs (Intel Xeon), summing to 61 s.", "r²SCAN single point, 14 runs (spin-polarised): from 9 s (11 atoms, 648 k-points) to 45 s (44 atoms, 64 k-points, light settings) on 16 vCPUs, summing to 4.3 min.", "r²SCAN relaxation, 4 runs (spin-polarised): from 16 s (11 atoms, 256 k-points, 6 steps) to 49 s (22 atoms, 324 k-points, 4 steps) on 16 vCPUs (AMD EPYC), summing to 1.8 min.", "r²SCAN single point with band energies (11 atoms, 648 k-points, bands at 146 k-points, spin-polarised): 22 s on 16 vCPUs (AMD EPYC).", "Together these used 1.8 vCPU-hours."]}}